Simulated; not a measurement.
{"formula": "USe2Br2", "space_group": "P-1", "property": "magnetic ordering temperature, exchange couplings and magnons", "method": {"name": "r²SCAN+rVV10 fit to collinear orders' energies, with a classical Monte Carlo", "program": "The DFT code and UppASD 6.0.2", "known_error": "Our tests had too few crystals with such spins to give its error."}, "notes": ["The couplings are from the energies of collinear orders, with the relaxed crystal held. 20 runs were made, in cells of up to 20 atoms. The k-meshes have 32 to 64 points.", "The Curie–Weiss temperature is much rougher than an ordering temperature, and can have the wrong sign where couplings compete.", "With the same couplings, quantum spins S would have mean-field and Curie–Weiss temperatures (S + 1)/S times as large as these classical ones.", "The remaining notes are on the crystal's structure and ground state.", "A partly filled 5f shell has several states in r²SCAN, and a calculation can end in one that is up to 0.1 eV per atom above the lowest, with another gap and another ranking of the magnetic orders.", "The ground state's moments on uranium are the spins alone, without the orbital moments that spin–orbit coupling brings. The real moments on uranium, and their order, may be quite different, or they may vanish.", "r²SCAN puts the filled 5f levels of uranium too high and the empty ones too low, so the real gap may be much wider than r²SCAN's, as it was by 1.5 to 2 eV in our tests of three dioxides.", "With spin–orbit coupling a gap in r²SCAN+rVV10 is usually too narrow, so it needn't be nearer the real one than the gap without.", "r²SCAN+rVV10 can choose the wrong magnetic order, or give one to a crystal that really has none."], "caution": "Some of these results are doubtful; see the notes after them.", "values": {"neel_temperature_K": null}, "structure": {"cell": {"a": 7.125, "b": 7.47, "c": 7.485, "alpha": 66.5, "beta": 67.18, "gamma": 61.52}, "sites": [["U", "2i", 0.1438, 0.2078, 0.0019], ["Se", "2i", 0.0733, 0.5891, 0.6704], ["Se", "2i", 0.2494, 0.4645, 0.1275], ["Br", "2i", 0.1874, 0.9789, 0.7486], ["Br", "2i", 0.407, 0.8392, 0.2515]], "relaxed_in": "r²SCAN+rVV10", "starting_structure": "a calculated one from the Open Quantum Materials Database"}, "ground_state": {"method": "r²SCAN+rVV10", "program": "dft", "energy_above_hull_meV_per_atom": 0, "magnetic_order": "antiferromagnetic"}, "notes_on_the_results": {"notes": ["Because of the f moments of U, none of the figures below is given as a value.", "They are fitted to E = −Σ J e·e over pairs of unit vectors, so a positive J favours parallel spins. There are 7 couplings, out to 7.5 Å, which take in those of longer bonds. Of the couplings, 3 are too small to tell from none, and taken as none. The fit has no separate term for one bond within that reach, at 7.48 Å, so its coupling is either missing or taken in by others. The fit misses the energies by 0.08 meV per spin, where those energies span 3.7 meV per spin. So large a misfit could hide weak couplings that matter, so the results are rough. The spins are U 2.0 μB, by the orders' net moments. Spin–orbit coupling is left out, and the functional describes the f moments of U badly, so what follows may be far from the truth.", "The chief couplings in meV, each with the first atom's number of such neighbours and how their spins lie: U–U −1.87 (1 at 3.83 Å, opposed), +0.93 (1 at 4.48 Å, parallel), +0.78 (1 at 4.51 Å, parallel), −0.08 (2 at 7.47 Å, opposed).", "All of one atom's couplings add up to: U +3.75 meV. In such a sum each counts as positive where it favours this order. In the model, parallel spins lie 2.0 meV per spin above this order, with the structure held.", "In the model this order is stable against every small turn, so no spiral, canting or other order lies lower.", "In a classical Monte Carlo (UppASD) it orders at 4.8 K, against 15 K in mean field. In one direction its order has next to no stiffness, since its layers or chains are hardly coupled or since couplings cancel, and a lone layer or chain of such spins never quite orders. So the Monte Carlo's figure is only an estimate: the temperature at which the order spreads across the finite sample that was simulated, or across one of its layers. Whether and where the real crystal orders would depend on its anisotropy and on quantum fluctuations, which are left out. The Curie–Weiss temperature is −1.3 K for these classical spins.", "Magnons, by UppASD's linear spin-wave theory without anisotropy: their band is 5.2 meV wide, and long waves travel at 1.5 km/s in the fastest direction. The long waves' speed in the slowest direction couldn't be settled."]}, "run_times": {"this_property": ["r²SCAN+rVV10 single point, 20 runs (spin-polarised): from 12 s to 72 s (both of those: 20 atoms, 32 k-points) on 16 vCPUs, summing to 11 min.", "UppASD, classical Heisenberg Monte Carlo temperature scan with the model's ground state and spin waves (4 spins and 10 couplings per cell, supercells of some thousands of spins): 59 s on 16 vCPUs (AMD EPYC).", "Together these used 3.3 vCPU-hours."]}}